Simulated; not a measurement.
{"formula": "Na2Tm2B2TeO10", "space_group": "P2_1/c", "property": "large polarons", "method": {"name": "r²SCAN, by Fröhlich's model and Feynman's solution of it, from the band masses, the Born charges and the vibrations at Γ", "program": "our DFT code", "known_error": "In our tests on six simple semiconductors and halides, the electrons' coupling lay within 20% of the value that follows from measurements in five (listed by Devreese, arXiv:cond-mat/0004497) and was half of it in CuCl (whose measured phonon we took from memory), and holes, edges of d or f bands and compounds of Pb, Bi or Po weren't tested; none of those tests used our PAW files with 4f in the core."}, "notes": ["Spin–orbit coupling is left out. Where an edge is made of the levels of Te, other than s levels, it can change that carrier's mass severalfold, and the other values change with the mass.", "With 4f held in the core, the band edges are those of the other electrons, and the real crystal may have a 4f level between them.", "Masses are in electron masses, at the polar phonons' energy from each band edge, and α is the Fröhlich coupling. The model leaves out short-range forces, which can trap a carrier whatever its α.", "Here k is in the reciprocal vectors of the cell that is given.", "The remaining notes are on the crystal's structure and ground state.", "Tm is calculated as trivalent, with its 4f electrons held in the core, so their moment and levels are left out. Its PAW file is pslibrary's, regenerated with an added f projector that was set by agreement with VASP.", "Tm's empty 4f level may really lie below the conduction band, and narrow the gap.", "The gap in r²SCAN is usually too narrow, unless a real 4f level lies inside it.", "The ground state's values with spin–orbit coupling are our DFT code's without it, plus the changes that VASP finds in r²SCAN, since our DFT code can't add it with our PAW files that hold 4f electrons in the core."], "values": {"electron_frohlich_coupling": 2.69, "electron_polaron_binding_meV": 173, "electron_polaron_mass_m_e": 1.2, "hole_frohlich_coupling": 11.9, "hole_polaron_binding_meV": null, "hole_polaron_mass_m_e": null, "mean_longitudinal_polar_phonon_meV": 62}, "structure": {"cell": {"a": 6.253, "b": 9.816, "c": 6.658, "beta": 103.54}, "sites": [["Na", "4e", 0.4153, 0.1108, 0.83], ["Tm", "4e", 0.1264, 0.6664, 0.0225], ["B", "4e", 0.3373, 0.0999, 0.3725], ["Te", "2a", 0, 0, 0], ["O", "4e", 0.0041, 0.1516, 0.8211], ["O", "4e", 0.1621, 0.6168, 0.3623], ["O", "4e", 0.1959, 0.0611, 0.4904], ["O", "4e", 0.2915, 0.0629, 0.1614], ["O", "4e", 0.4778, 0.6715, 0.0521]], "relaxed_in": "r²SCAN", "starting_structure": "a measured one from the Crystallography Open Database"}, "ground_state": {"method": "r²SCAN", "program": "our DFT code", "energy_above_hull_meV_per_atom": 0, "magnetic_order_without_4f_moments": "none"}, "notes_on_the_results": {"notes": ["ε∞ is 3.17 and ε₀ is 9.48, and 1/ε∞ − 1/ε₀, as a mean over directions, is 0.209. The longitudinal polar modes that screen most lie between 26 and 156 meV. One mean stands for them only roughly.", "Electrons, at Γ: the conductivity mass is 0.67, and α uses ⟨√m⟩² = 0.68. Summed over the polar modes, α is 2.69, and with a mean phonon of 62 meV the length √(ħ/2mω) is 9.5 Å. The polaron is bound by 173 meV, and its mass is 1.2.", "Holes, at the zone-boundary point k = (0, 0.5, 0.5): the conductivity mass is 9.3, and α uses ⟨√m⟩² = 13, over 2 bands. Summed over the polar modes, α is 11.92, and with a mean phonon of 62 meV the length √(ħ/2mω) is 2.2 Å. The polaron is bound by 1110 meV, and its mass is 4500. With the band's anisotropy, the coupling is taken to add to the polaron's mass as α = 13.42 would in a round band. The bands' mixing, which is left out, would make the polaron heavier. By direction and band, the masses run from about 4.8 to 76 or more, so one mass stands for them only roughly. The polaron's binding and mass count as no value, since so strongly coupled a carrier may well trap itself and hop, which a large polaron's model doesn't describe."]}, "run_times": {"this_property": ["Our DFT code, r²SCAN DFPT Γ-point phonons, permittivity and Born charges with their ground state (34 atoms, 24 k-points, 32-point k-mesh for the field's response in a reduced basis): 21 min on 16 vCPUs (AMD EPYC).", "Our DFT code, r²SCAN single point with band energies, 2 runs (34 atoms, 24 k-points, bands at 105 k-points): 27 to 56 s each on 16 vCPUs.", "Together these used 6.1 vCPU-hours."]}}